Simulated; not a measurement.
{"fragment": "H", "formula": "H", "covered_by": "(MeCp)*, 4 in the cell, or 2.2 a nm²", "abbreviations": {"MeCp": "methylcyclopentadienyl, C6H7"}, "face": "Ir(211)", "about": "Part of a network of reactions for the thermal atomic layer deposition of Ir on itself. The slab was cut from the crystal at rev-vdW-DF2's lattice (a = 3.859 Å), and is 8.5 Å thick, with its lowest 50% of atoms held. It has (111) terraces three atoms wide, between (100) steps. In rev-vdW-DF2's tests of this slab with Cl, CO and an adatom, a finer k-mesh than the energies' moved an energy of adsorption by up to 0.008 eV (0.4%), a wider cell (where the site was the same) by 0.009 eV (0.5%), and more held layers by 0.02 eV (1.2%), where the percentages are of those energies' mean size.", "method": "Plane-wave PAW DFT in our DFT code. rev-vdW-DF2 made the structures and vibrations, from starts that learned potentials proposed, and r²SCAN+rVV10, optB88-vdW and RPBE are single points on those structures. optB88-vdW is close kin to rev-vdW-DF2, so their agreement shows little. RPBE has no dispersion, so it binds large fragments too weakly, to the slab and to each other. A star marks what is adsorbed. Energies are electronic, with no zero-point energy unless they say so. PET-MAD ran with D3 dispersion. The slab is Ir120, with its lowest 60 atoms held, in a cell of 1.82 nm² by 25 Å, with a dipole correction. Its k-mesh is 2×2 shifted for structures and 2×2 shifted for energies, which are extrapolated from a Gaussian smearing of 0.2 eV. Each energy had a search for lower electronic states. rev-vdW-DF2's also tested for a magnet, and the other methods have spin only where it found one. In a bond or a structure the slab's atoms are marked (s) and the layer's (l), and z is from the slab's highest atom under the layer alone. Atoms count as bonded within 1.22 times the sum of their covalent radii plus 0.1 Å, and hollows of different stacking aren't told apart. Wavenumbers are with the slab held still, so by the reduced mass the stretch of a bond to one of its atoms is too low, by up to about half where that atom is much the lighter. The layer is held still too, so the stretch of a heavy atom's bond to one of its light atoms can be several times too low. The layer's copies are spectators, and whatever the equation names is added to them. Every structure has that same count, which stay whole on the slab but are arranged anew, and its energy is taken against the layer alone, as its own search arranged it, which needn't be the lowest way. What is added can squeeze the spectators into the rest of a small cell, which can cost more than on a wide face at this coverage. Only a metal atom that is added, bare or in a complex, may bond to spectators, and not if one of its ligands is their like. Any other bond to one counts as another species, and so as another step. Whether such a layer would form, or last at a process's temperature, isn't tested here.", "the_layer_alone_in_rev-vdW-DF2": {"copies_by_their_bonds": {"C to 1 Ir (×5)": 4}}, "known_errors": ["Against 9 binding energies of H, O and small molecules on Ru, Rh and Ir, derived from measurements, the mean absolute error was 0.33 eV (29% of the mean size) in rev-vdW-DF2, 0.49 (43%) in r²SCAN+rVV10, 0.33 (29%) in optB88-vdW and 0.29 (25%) in RPBE. In rev-vdW-DF2, all of them were too strong. RPBE's error is mostly that of NH₃ and two alkanes, which it binds too weakly or not at all. In rev-vdW-DF2, 7 differences between them of over 0.2 eV (0.61 on average) were 25% off, and 100% had the right sign. So rev-vdW-DF2 missed our pass mark (0.2 eV and 25%, with differences under 50% off and 85% right in sign). Trends between faces are barely tested. No measured case had a halogen, a precursor or a large ligand, or was on Mo or a compound.", "That check is of clean faces. Among spectators only two values were checked, water's binding among O on Ru and CO's barrier to burning among O on Rh (with 0.44 of a layer, against the measured 0.5), and the mean absolute error was 0.18 eV (20% of the mean size) in rev-vdW-DF2, 0.33 (37%) in r²SCAN+rVV10, 0.18 (21%) in optB88-vdW and 0.27 (30%) in RPBE. These are too few for a pass.", "A lower arrangement may exist. A fragment that is no step's reactant has seldom had such a start.", "Of 161 random states and tops on covered faces, a search twice as long from another seed found one lower by over 0.1 eV for 29 (18%), by 1.12 eV at most, and only a higher one for 25. It found one for 1 of the 2 that had none.", "In 14 random cases with no spin in the narrower cells, VASP's r²SCAN+rVV10 gave the saddles' heights over their two ends within 0.008 eV of this program's on average (1.0% of their mean size), and 0.04 eV at worst."], "search": "The learned potential PET-MAD relaxed 66 starts, and then 32 changes to the lowest. Some were set aside, as it bonded to a spectator (5 starts); a spectator broke up (3 starts). Another learned potential relaxed the lowest again. DFT relaxed 4 of the proposed structures.", "reaction": "0.5 H2(g) → H*", "its_energy_eV": {"covered": {"rev-vdW-DF2": -0.57, "r²SCAN+rVV10": -0.68, "optB88-vdW": -0.61, "RPBE": -0.27, "range": "0.41 eV, 77% of their mean size (0.11 eV without RPBE)", "signs": "agree"}, "clean": {"rev-vdW-DF2": -0.77, "r²SCAN+rVV10": -0.91, "optB88-vdW": -0.71, "RPBE": -0.65}}, "rise_from_the_clean_face_eV": {"rev-vdW-DF2": 0.2, "r²SCAN+rVV10": 0.24, "optB88-vdW": 0.11, "RPBE": 0.38, "range": "0.27 eV, 116% of their mean size (0.13 eV without RPBE)", "signs": "agree"}, "in_rev-vdW-DF2": {"bonded": "H to 1 Ir", "bonded_on_the_clean_face": "H to 2 Ir", "bonds_to_the_slab_Å": {"H1–Ir(s)": [1.61]}, "bader_charge_e": -0.15, "work_function_eV": {"the_layer_alone": 3.85, "with_it": 3.88}, "wavenumbers_cm-1": "141 495 2068", "to_the_nearest_spectators_Å": ["H1–H(l) 2.15", "H1–H(l) 2.40", "H1–H(l) 3.58"], "structure_Å": "H1 0.00 0.00 1.46; Ir(s) -0.29 -0.02 -0.13; H(l) 0.44 1.61 2.82; H(l) 1.39 -1.78 2.28; H(l) -3.00 -1.93 1.17"}, "notes": ["Some of the clean face's values are from a cell of another width."], "run_times": ["a search for a fragment's layers with the learned potential PET-MAD (224 atoms): 5,634 s on 16 vCPUs (AMD EPYC).", "anneals by molecular dynamics, and relaxations with a learned potential, and not DFT (172 atoms): 67 s on one shared H100.", "relaxations with a learned potential, and not DFT, 2 runs (172 to 173 atoms): 3 s each on one shared H100.", "rev-vdW-DF2 relaxation of a slab in our DFT code, 8 runs (172 to 173 atoms): 382 to 1,927 s each on 16 vCPUs (AMD EPYC, Intel Xeon).", "rev-vdW-DF2 single point on a slab in our DFT code, with a search for lower electronic states, 5 runs (172 to 173 atoms): 88 to 1,199 s each on 16 vCPUs (AMD EPYC, Intel Xeon).", "a search for a fragment's poses with the learned potential PET-MAD (121 atoms): 80 s on 16 vCPUs (Intel Xeon).", "a search for a fragment's poses among spectators with the learned potential PET-MAD (173 atoms): 661 s on 16 vCPUs (AMD EPYC).", "r²SCAN+rVV10 single point on a slab in our DFT code, with a search for lower electronic states, 2 runs (172 to 173 atoms): 282 to 412 s each on 16 vCPUs (AMD EPYC, Intel Xeon).", "optB88-vdW single point on a slab in our DFT code, with a search for lower electronic states, 2 runs (172 to 173 atoms): 97 to 130 s each on 16 vCPUs (AMD EPYC).", "RPBE single point on a slab in our DFT code, with a search for lower electronic states, 2 runs (172 to 173 atoms): 69 to 106 s each on 16 vCPUs (AMD EPYC).", "rev-vdW-DF2 force constants of an adsorbate by finite differences in our DFT code (173 atoms): 255 s on 16 vCPUs (AMD EPYC)."]}